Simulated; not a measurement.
{"formula": "VPd4Pt4", "space_group": "I4/mmm", "property": "electric field gradients and quadrupole couplings", "method": {"name": "r²SCAN", "program": "our DFT code", "known_error": "These runs use's own PAW data, which differ from the ground state's."}, "notes": ["The gradients are for atoms at rest. Vzz is the tensor's principal value of largest size. A coupling is the size of eQVzz/h, for the isotope's tabulated quadrupole moment Q (Stone, IAEA, INDC(NDS)-0833, 2021).", "Spin–orbit coupling is left out, which can move the gradients at and beside Pt. In our tests it moved some heavy elements' by next to nothing, and Bi's in Bi₂Se₃ by over half.", "We haven't compared a gradient at Pt with measurement, so the known error doesn't cover it."], "caution": "Some of these results are doubtful; see the notes after them.", "structure": {"cell": {"a": 8.282, "c": 3.884}, "sites": [["V", "2a", 0, 0, 0], ["Pd", "8i", 0.3288, 0, 0], ["Pt", "8h", 0.3387, 0.3387, 0]], "relaxed_in": "r²SCAN", "starting_structure": "a calculated one, made by putting other elements into a structure from the Materials Project or the Crystallography Open Database and relaxing it with the learned potential PET-OMat"}, "values": {"sites": {"V": {"Vzz_1e21_V_per_m2": -1.46, "asymmetry": 0.0, "isotope": "51V", "quadrupole_coupling_size_MHz": 1.84, "highest_NQR_line_MHz": 0.394}, "Pd": {"Vzz_1e21_V_per_m2": 2.93, "asymmetry": 0.58, "isotope": "105Pd", "quadrupole_coupling_size_MHz": 46.8, "highest_NQR_line_MHz": 13.3}, "Pt": {"Vzz_1e21_V_per_m2": -8.24, "asymmetry": 0.16, "Vzz_axis": "at right angles to c"}}}, "ground_state": {"method": "r²SCAN", "program": "our DFT code", "energy_above_hull_meV_per_atom": 10, "magnetic_order": "none"}, "notes_on_the_results": {"notes": ["By Löwdin's projections in our DFT code, Pt's d orbitals hold 8.96 electrons, and dxy + dx²−y² − (dxz + dyz)/2 − dz² is −0.02, with z along the axis of Vzz. These counts move charge from anions to cations, so they compare only between sites with like neighbours, and to about 0.03 electron. A positive imbalance makes Vzz more positive, but uneven p orbitals, which aren't counted, often outweigh it.", "The gradient at Pd and Pt is what is left of large parts that cancel. In our repeats of gradients over 0.3 × 10²¹ V/m² that passed our other checks, our DFT code's and VASP's sizes differed by over a quarter at 3 of 36 sites of Pd.", "At V and Pd, a coarser mesh of k-points may change the gradient by up to a quarter, or by 0.04 × 10²¹ V/m² where it is small."]}, "run_times": {"this_property": ["Our DFT code, r²SCAN single point with electric field gradients (9 atoms, 3,000 k-points): 1.7 min on 4 vCPUs (Intel Xeon).", "Our DFT code, r²SCAN single point with electric field gradients on a coarser k-mesh as a check (9 atoms, 1,440 k-points): 86 s on 4 vCPUs (Intel Xeon).", "Our DFT code, r²SCAN single point (9 atoms, 648 k-points): 29 s on 4 vCPUs (AMD EPYC).", "Together these used 14 vCPU-minutes."]}}